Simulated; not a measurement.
{"formula": "RuOF3", "space_group": "P2_12_12_1", "property": "altermagnetism and spin splitting", "method": {"name": "r²SCAN", "program": "dft", "known_error": "Its classing of a given order agreed with a second analysis for all 137 antiferromagnets in our tests, and r²SCAN overstated the largest splitting by 40% in the one metal that we set against photoemission (Yang et al., arXiv:2405.12575)."}, "notes": ["Those differ slightly, which adds to the error of any difference between the runs, and can by itself fail a check.", "A mean splitting is over a k-mesh with points where symmetry allows no splitting, which in our tests made it typically 5% too low, and can hide most of a small one.", "The remaining notes are on the crystal's structure and ground state.", "r²SCAN can choose the wrong magnetic order, or give one to a crystal that really has none."], "caution": "The crystal's structure or ground state is in some doubt; see the notes after the results.", "values": {"is_altermagnet": true, "largest_spin_moment_within_a_sphere_μB": 1.07, "wave_type": "d", "mean_splitting_in_the_top_1_eV_of_filled_states_eV": 0.014, "mean_splitting_in_the_bottom_1_eV_of_empty_states_eV": 0.01, "largest_splitting_in_those_filled_states_eV": 0.084, "is_clearly_below_other_sorts_of_order": true, "best_other_order_less_best_altermagnet_meV_per_magnetic_atom": 3.7}, "structure": {"cell": {"a": 4.95, "b": 5.409, "c": 8.999}, "sites": [["Ru", "4a", 0.1444, 0.1319, 0.1419], ["O", "4a", 0.0161, 0.4042, 0.2432], ["F", "4a", 0.0351, 0.8699, 0.7439], ["F", "4a", 0.18, 0.6361, 0.4956], ["F", "4a", 0.2221, 0.1111, 0.5179]], "relaxed_in": "r²SCAN", "starting_structure": "a guess, made by putting other elements into another crystal's structure, and relaxing or resizing it with learned potentials"}, "ground_state": {"method": "r²SCAN", "program": "dft", "energy_above_hull_meV_per_atom": 0, "magnetic_order": "antiferromagnetic"}, "notes_on_the_results": {"notes": ["In the calculated order, spins are opposed in all of the Ru–Ru pairs at 3.63 Å and in all at 3.78 Å. The real crystal's pattern can be another.", "It is an altermagnet, of d-wave type. No translation or inversion takes one spin's atoms to the other's, but a twofold screw rotation does. So the two spins' bands are split, with a sign that changes across two surfaces through Γ. Of the orders that were searched, the best that isn't an altermagnet lies 4.1 meV per Ru higher. An order that alternates from cell to cell is no altermagnet. For each of the 7 distinct ways to double the cell, the one that is most like this order was also run, with no atom moved from this order's own relaxed structure. The lowest of those, which alternates across the (001) planes, lies 3.7 meV per Ru higher. The energy that is given for the best other order counts the lowest of the doubled cells too.", "The splittings leave out spin–orbit coupling, and are between each band and the same band of the other spin at its k-point. The largest splitting found in the top 1 eV of the filled states is 0.084 eV, between −0.99 and −0.91 eV from the valence top, at a point near k = (0.33, 0.2, 0). Bands are paired in order of energy, which understates a splitting where they cross. Here k is in the reciprocal axes of the conventional cell.", "The remaining notes are on the crystal's structure and ground state.", "Without a U, the gap in r²SCAN of a compound with moments on an open d shell can be several times too narrow.", "The ground state leaves out spin–orbit coupling, which is strong on Ru, and can change or remove the moments, and with them the order and any gap."]}, "run_times": {"this_property": ["r²SCAN single point, 9 runs (spin-polarised): from 26 s to 63 s (both of those: 40 atoms, 48 k-points) on 16 vCPUs (AMD EPYC), summing to 6.0 min.", "r²SCAN single point, 3 runs (40 atoms, 48 k-points, spin-polarised): 79 to 91 s each on 16 vCPUs (AMD EPYC), summing to 4.2 min.", "Together these used 2.7 vCPU-hours."]}}